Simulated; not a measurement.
{"formula": "Ba2NbS4", "space_group": "I4/mmm", "property": "plasma frequency and Fermi velocity", "method": {"name": "r²SCAN+rVV10", "program": "The DFT code and BoltzTraP2 26.3.1", "known_error": "In our tests on 28 metals, its plasma frequencies missed the measured ones by 13% in the median and were mostly too high, most of all in the magnets Fe and FeSn, at 1.7 and 2.6 times the measured."}, "notes": ["BoltzTraP2 interpolated the bands from 945 irreducible k-points. The sums over the Fermi surface are at 300 K, without spin–orbit coupling. The plasma frequency is Drude's, unscreened. All electrons are taken to have one mean free path λ, which isn't calculated. Correlations that make electrons heavier are left out.", "These are the figures of the magnetic order that is given, and can change much with that order.", "The remaining notes are on the crystal's structure and ground state.", "r²SCAN+rVV10 can give a metal moments that are too large, or that the real one lacks, and can choose the wrong order."], "caution": "Some of these results are doubtful; see the notes after them.", "structure": {"cell": {"a": 4.793, "c": 15.812}, "sites": [["Ba", "4e", 0, 0, 0.357], ["Nb", "2a", 0, 0, 0], ["S", "4c", 0, 0.5, 0], ["S", "4e", 0, 0, 0.1621]], "relaxed_in": "r²SCAN+rVV10", "starting_structure": "a calculated one from the Alexandria database"}, "values": {"plasma_frequency_eV": 2.46, "rms_fermi_velocity_1e5_m_per_s": 4.73, "resistivity_times_mean_free_path_1e-16_ohm_m2": 41.5, "lowest_plasma_frequency_eV": 0.17, "highest_plasma_frequency_eV": 3.01, "resistivity_times_mean_free_path_along_best_axis_1e-16_ohm_m2": 27.7, "resistivity_times_mean_free_path_along_worst_axis_1e-16_ohm_m2": null}, "ground_state": {"method": "r²SCAN+rVV10", "program": "dft", "energy_above_hull_meV_per_atom": 15, "magnetic_order": "antiferromagnetic"}, "notes_on_the_results": {"notes": ["The plasma frequency is 3.01 eV in the ab plane and 0.17 along c, with a root mean square of 2.46. On their own k-mesh, these sums have 0.27 states per eV and atom at the Fermi level.", "The resistivity times λ is 27.7 × 10⁻¹⁶ Ω m² in the ab plane and 5800 along c, with a harmonic mean of 41.5. A product of over 999 isn't given as a value, since it is only rough, and the k-mesh's noise can make it far too low.", "A plasma frequency under 0.2 eV may be mostly the k-mesh's noise."]}, "run_times": {"this_property": ["r²SCAN+rVV10 single point with band energies, 10 runs (14 atoms, 256 k-points, spin-polarised): from 17 s (bands at 30 k-points) to 70 s (bands at 320 k-points) on 16 vCPUs (AMD EPYC), summing to 8.0 min.", "BoltzTraP2, band interpolation and Boltzmann transport, 5 runs (14 atoms, 12 bands): from 4 s (30 irreducible k-points) to 12 s (945 irreducible k-points) on 4 vCPUs (AMD EPYC), summing to 30 s.", "Together these used 2.2 vCPU-hours."]}}